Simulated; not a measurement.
{"material": "amorphous SiO₂/largely crystalline HfO₂ with an oxide layer of 75% B and 25% Zr", "family": "dipole layers between amorphous silica and largely crystalline hafnia", "design": {"dopant": "B", "codopant": "Zr", "share": 25}, "added_cations_1e14_per_cm2": {"B": 5.44, "Zr": 1.81}, "method": "Learned potentials made this structure. NEP89 quenched the two films, and PET-MAD relaxed them, and then, with every mass set to 25 u, melted the middle of the stack at 5000 K, held it at 3200 K for 4.5 ps, cooled it to 1400 K in 9 ps and then to 100 K, and relaxed it. r²SCAN at 500 eV (PAW, Γ point, dipole correction) then relaxed it for up to 12 steps, towards 0.12 eV/Å. Atoms tagged 0 stayed where the potentials put them, and those tagged 2 moved as one body. The undoped stacks' and crystalline oxides' values were calculated beforehand in the DFT code, with the same PAW files. A threshold shift is the vacuum step of a blank, which is the same stack with a layer of HfO₂, less this stack's.", "check_against_measurements": "This method missed its check: for six elements, differences between mean shifts were 0.32 V off, where 0.25 was allowed and predicting no change gives 0.44. That supports a large change's direction, and not its size. The other quantities are unchecked. No measured shift was compared for B. No measured shift was compared for Zr.", "limits": "There is no silicon channel, gate metal or fixed charge, and the layer was put at the interface by hand. The potentials have no explicit long-range electrostatics. PET-MAD's energies favour large dipoles more than r²SCAN's do, so it probably exaggerates differences between layers. The slab's free faces can set its gap. The melt's height is fixed by an assumed volume for each oxide, which the added thickness mostly repeats.", "note": "This is one small glass. Its step scatters from glass to glass by 0.6 to 1.2 V, depending on the layer, so only the mean of many is a prediction. A state's shares are as the DFT code divides it among the atoms, and another division would give other shares.", "zero_of_the_shifts": "The blank only adds HfO₂ to HfO₂, which should shift nothing, yet its vacuum step lies 0.26 ± 0.05 V from that of the stack with no layer, for an unknown cause. So the zero of these shifts is unsure by about that much, and those from the blank were mostly more negative than the measured ones. This layer's mean shift is negative from the blank and positive from the stack with no layer, so the calculation doesn't show which way it moves a threshold.", "threshold_shift_of_all_cells_V": {"mean": -0.006, "standard_error": 0.083, "cells": 126, "mean_from_the_stack_with_no_layer": 0.252}, "r2SCAN": {"vacuum_step_hafnia_less_silica_eV": -0.163, "slab_gap_eV": 4.01, "highest_filled_state_shares": {"O": 0.95, "Si": 0.0, "Hf": 0.04, "B": 0.0, "Zr": 0.0}, "lowest_empty_state_shares": {"O": 0.39, "Si": 0.0, "Hf": 0.6, "B": 0.0, "Zr": 0.0}, "threshold_shift_V": -0.291, "largest_force_left_eV_per_angstrom": 0.107, "dopants": {"B": {"effective_coordination_number": 3.11, "oxygen_bond_angstrom": 1.386, "share_of_its_oxygens_on_Si": 0.41, "share_of_its_oxygens_on_Hf": 0.53}, "Zr": {"effective_coordination_number": 4.7, "oxygen_bond_angstrom": 2.044, "share_of_its_oxygens_on_Si": 0.5, "share_of_its_oxygens_on_Hf": 0.5}}, "Si_O_Si_bridges": 40, "oxygens_on_one_Si": 16, "O_O_bonds": 0}, "structure_from_the_learned_potentials": {"cell_angstrom": [10.5, 10.5, 29.0], "elements": "O O Si Si Si O O O Si O O Si O O Si O Si O Si Si O O O O O Si O Si O O O O Si O Si Si O O Si O O O O Si O O O O O O Si O O Si O O O O O O Si O Si O Si Si O O O Si Si O O O O O O O Hf O O Hf O Hf O Hf Hf O Hf O Hf Hf O O Hf O O O Hf O O O O O O Hf O O Hf O O Hf O O Hf O Hf O Hf O Hf Hf Hf O Hf O Hf O O O Hf O O O O O O O O O Hf O O Hf B Zr B O O O Zr O O O B B O O B O O O O O B", "tags": "111000111001100110111010000111100000001000100111101011110011111010111000221111211121221112211211222122211221112111112111122122111212121122111112111111111111111111111", "positions_angstrom": [[5.423, 8.868, 10.321], [9.825, 0.757, 10.494], [0.81, 6.846, 10.978], [5.177, 0.056, 6.885], [10.236, 8.836, 7.27], [8.065, 0.122, 8.584], [1.778, 2.189, 15.199], [3.552, 0.304, 10.258], [6.483, 2.559, 11.126], [1.141, 4.42, 7.664], [4.697, 5.555, 5.704], [2.626, 1.552, 13.952], [8.677, 1.147, 12.867], [2.021, 5.082, 5.299], [1.091, 3.98, 6.098], [1.616, 8.222, 11.307], [5.532, 8.074, 11.731], [6.965, 6.523, 6.847], [9.125, 10.08, 9.657], [4.618, 3.998, 9.204], [1.104, 6.329, 9.456], [5.476, 10.496, 8.448], [8.025, 6.871, 9.245], [4.266, 1.364, 6.485], [8.49, 2.088, 6.855], [3.159, 6.142, 5.83], [2.283, 10.496, 5.514], [5.135, 10.425, 9.992], [1.293, 5.677, 12.004], [1.746, 2.284, 10.334], [6.452, 2.664, 12.752], [9.384, 10.019, 6.474], [2.674, 8.983, 6.028], [4.204, 9.258, 6.605], [2.622, 1.268, 6.498], [8.585, 3.684, 6.511], [8.774, 4.814, 7.691], [2.877, 6.382, 7.417], [2.846, 1.53, 9.429], [6.706, 0.15, 6.278], [2.934, 7.616, 5.146], [1.292, 8.655, 6.859], [2.172, 7.324, 13.899], [8.154, 0.487, 7.006], [1.854, 2.555, 5.919], [8.352, 9.147, 10.691], [3.263, 4.856, 9.431], [4.88, 6.913, 14.575], [5.618, 3.752, 10.473], [9.471, 7.399, 7.078], [1.936, 2.059, 16.803], [7.084, 4.106, 5.92], [7.013, 7.366, 11.749], [9.299, 1.889, 11.496], [8.082, 2.71, 10.819], [3.374, 5.011, 13.479], [10.009, 3.853, 5.665], [5.543, 4.683, 8.068], [4.519, 6.791, 11.948], [9.7, 6.976, 11.228], [8.275, 7.528, 10.714], [6.981, 0.786, 14.696], [1.912, 5.742, 13.502], [2.164, 1.002, 8.057], [4.701, 5.911, 13.335], [2.068, 5.464, 8.48], [0.081, 2.732, 11.955], [4.041, 2.51, 8.929], [6.021, 1.046, 10.782], [8.352, 6.4, 7.71], [6.032, 5.204, 6.594], [10.206, 9.215, 8.851], [9.407, 3.277, 22.21], [1.902, 10.138, 21.591], [1.849, 1.799, 20.12], [6.519, 3.4, 14.914], [7.859, 6.448, 18.813], [2.686, 4.776, 19.902], [3.344, 8.538, 22.039], [7.109, 3.148, 17.121], [7.12, 0.822, 19.438], [8.167, 6.58, 16.805], [9.986, 8.622, 23.854], [5.942, 3.675, 21.054], [1.932, 1.543, 23.516], [3.113, 1.502, 21.853], [4.837, 7.119, 16.539], [5.135, 5.696, 21.004], [5.408, 1.773, 15.87], [4.161, 3.32, 22.005], [8.719, 1.359, 22.005], [0.677, 0.139, 19.944], [3.337, 8.113, 20.086], [6.843, 4.694, 22.75], [5.935, 10.431, 21.002], [4.189, 1.578, 14.349], [9.798, 6.972, 21.968], [7.245, 7.685, 23.781], [5.969, 6.558, 22.829], [2.13, 10.087, 18.615], [9.912, 10.113, 21.714], [1.537, 3.494, 21.716], [2.013, 8.59, 23.669], [8.041, 8.758, 20.024], [3.81, 8.658, 17.263], [0.659, 6.864, 23.429], [1.756, 6.753, 21.731], [4.357, 0.912, 20.049], [6.121, 7.216, 19.812], [1.003, 8.18, 16.716], [1.925, 4.969, 23.739], [4.126, 10.422, 18.324], [0.549, 1.306, 17.299], [4.894, 3.738, 16.539], [7.484, 9.635, 18.145], [9.681, 1.719, 20.005], [8.752, 5.181, 21.97], [7.76, 3.864, 20.136], [1.032, 3.713, 19.753], [10.085, 9.947, 16.01], [9.719, 7.044, 19.579], [3.056, 5.114, 22.03], [0.544, 3.326, 23.41], [5.075, 6.193, 18.387], [8.415, 8.481, 22.376], [9.928, 1.361, 23.697], [2.144, 7.976, 18.477], [10.049, 5.048, 20.304], [5.834, 0.32, 17.153], [7.412, 10.275, 22.373], [3.892, 4.517, 18.217], [9.948, 5.152, 23.75], [3.443, 1.413, 17.02], [5.429, 8.329, 21.592], [7.484, 6.753, 21.36], [6.638, 8.099, 16.958], [3.974, 6.705, 23.091], [4.34, 10.462, 22.277], [2.944, 6.149, 17.005], [0.461, 8.622, 19.67], [7.992, 2.431, 18.771], [5.686, 9.202, 19.213], [6.706, 1.928, 21.719], [0.72, 10.211, 23.303], [9.994, 0.478, 16.872], [0.748, 6.112, 16.347], [7.719, 1.07, 13.73], [4.813, 9.135, 12.734], [2.346, 2.447, 12.617], [9.64, 7.453, 15.586], [2.787, 8.837, 12.81], [9.592, 5.198, 16.975], [9.199, 8.378, 17.676], [1.943, 3.44, 17.73], [1.409, 2.495, 11.645], [6.338, 4.089, 16.289], [5.144, 3.441, 19.252], [6.582, 5.47, 16.241], [10.136, 8.561, 16.441], [2.177, 0.031, 13.588], [8.811, 0.726, 17.544], [1.011, 5.101, 14.646], [0.817, 6.364, 18.536], [5.981, 4.942, 13.157], [6.292, 3.72, 13.614]]}, "structure_after_r2SCAN": {"cell_angstrom": [10.5, 10.5, 29.0], "elements": "O O Si Si Si O O O Si O O Si O O Si O Si O Si Si O O O O O Si O Si O O O O Si O Si Si O O Si O O O O Si O O O O O O Si O O Si O O O O O O Si O Si O Si Si O O O Si Si O O O O O O O Hf O O Hf O Hf O Hf Hf O Hf O Hf Hf O O Hf O O O Hf O O O O O O Hf O O Hf O O Hf O O Hf O Hf O Hf O Hf Hf Hf O Hf O Hf O O O Hf O O O O O O O O O Hf O O Hf B Zr B O O O Zr O O O B B O O B O O O O O B", "tags": "111000111001100110111010000111100000001000100111101011110011111010111000221111211121221112211211222122211221112111112111122122111212121122111112111111111111111111111", "positions_angstrom": [[5.386, 8.807, 10.347], [9.78, 0.708, 10.547], [0.808, 6.736, 11.016], [5.177, 0.056, 6.885], [10.236, 8.836, 7.27], [8.065, 0.122, 8.584], [1.764, 1.945, 15.278], [3.561, 0.281, 10.236], [6.462, 2.482, 11.153], [1.141, 4.42, 7.664], [4.697, 5.555, 5.704], [2.603, 1.309, 14.027], [8.649, 1.078, 12.933], [2.021, 5.082, 5.299], [1.091, 3.98, 6.098], [1.668, 8.071, 11.371], [5.519, 7.969, 11.742], [6.965, 6.523, 6.847], [9.107, 10.054, 9.664], [4.622, 3.983, 9.209], [1.094, 6.292, 9.468], [5.476, 10.496, 8.448], [8.025, 6.84, 9.244], [4.266, 1.364, 6.485], [8.49, 2.088, 6.855], [3.159, 6.142, 5.83], [2.283, 10.496, 5.514], [5.128, 10.366, 9.993], [1.229, 5.515, 12.006], [1.76, 2.236, 10.38], [6.325, 2.486, 12.772], [9.384, 10.019, 6.474], [2.674, 8.983, 6.028], [4.204, 9.258, 6.605], [2.622, 1.268, 6.498], [8.585, 3.684, 6.511], [8.774, 4.814, 7.691], [2.877, 6.382, 7.417], [2.85, 1.516, 9.437], [6.706, 0.15, 6.278], [2.934, 7.616, 5.146], [1.292, 8.655, 6.859], [2.118, 7.089, 13.938], [8.154, 0.487, 7.006], [1.854, 2.555, 5.919], [8.326, 9.096, 10.666], [3.272, 4.857, 9.422], [4.808, 6.703, 14.613], [5.624, 3.684, 10.468], [9.471, 7.399, 7.078], [1.902, 1.697, 16.872], [7.084, 4.106, 5.92], [7.018, 7.302, 11.746], [9.28, 1.828, 11.578], [8.07, 2.679, 10.922], [3.356, 4.826, 13.398], [10.009, 3.853, 5.665], [5.543, 4.683, 8.068], [4.561, 6.642, 11.958], [9.703, 6.936, 11.238], [8.279, 7.478, 10.72], [6.955, 0.555, 14.717], [1.878, 5.521, 13.502], [2.164, 1.002, 8.057], [4.684, 5.736, 13.339], [2.068, 5.464, 8.48], [0.096, 2.614, 12.03], [4.019, 2.513, 8.909], [6.05, 0.968, 10.759], [8.352, 6.4, 7.71], [6.032, 5.204, 6.594], [10.206, 9.215, 8.851], [9.408, 2.865, 22.292], [1.902, 9.726, 21.674], [1.85, 1.384, 20.204], [6.399, 3.135, 14.962], [7.829, 6.062, 18.872], [2.641, 4.381, 19.989], [3.344, 8.126, 22.122], [7.008, 2.754, 17.151], [7.119, 0.433, 19.51], [8.121, 6.199, 16.866], [9.986, 8.209, 23.937], [5.943, 3.257, 21.142], [1.932, 1.131, 23.598], [3.113, 1.089, 21.936], [4.793, 6.751, 16.611], [5.142, 5.289, 21.09], [5.368, 1.438, 15.972], [4.162, 2.908, 22.088], [8.719, 0.946, 22.088], [0.686, -0.274, 20.031], [3.322, 7.728, 20.16], [6.843, 4.282, 22.833], [5.938, 10.026, 21.089], [4.16, 1.287, 14.422], [9.799, 6.559, 22.051], [7.245, 7.272, 23.864], [5.97, 6.146, 22.912], [2.106, 9.684, 18.688], [9.913, 9.701, 21.797], [1.537, 3.081, 21.799], [2.013, 8.177, 23.752], [8.001, 8.367, 20.096], [3.779, 8.277, 17.351], [0.659, 6.452, 23.512], [1.756, 6.341, 21.814], [4.357, 0.508, 20.137], [6.097, 6.819, 19.901], [0.968, 7.772, 16.793], [1.925, 4.556, 23.822], [4.102, 10.035, 18.407], [0.528, 0.9, 17.305], [4.8, 3.393, 16.621], [7.454, 9.239, 18.208], [9.692, 1.337, 20.053], [8.752, 4.769, 22.053], [7.742, 3.409, 20.185], [0.997, 3.283, 19.862], [10.052, 9.534, 16.056], [9.695, 6.648, 19.654], [3.056, 4.702, 22.113], [0.544, 2.914, 23.493], [5.018, 5.832, 18.479], [8.415, 8.069, 22.458], [9.928, 0.949, 23.78], [2.12, 7.566, 18.554], [10.021, 4.643, 20.377], [5.803, -0.041, 17.226], [7.412, 9.862, 22.456], [3.856, 4.154, 18.334], [9.949, 4.74, 23.833], [3.396, 1.029, 17.091], [5.429, 7.917, 21.675], [7.489, 6.347, 21.437], [6.595, 7.729, 17.014], [3.974, 6.292, 23.174], [4.34, 10.05, 22.36], [2.903, 5.775, 17.08], [0.444, 8.209, 19.76], [7.972, 2.022, 18.798], [5.666, 8.816, 19.282], [6.701, 1.51, 21.818], [0.72, 9.799, 23.386], [9.967, 0.074, 16.907], [0.704, 5.712, 16.408], [7.678, 0.914, 13.77], [4.798, 8.983, 12.783], [2.346, 2.187, 12.675], [9.598, 7.062, 15.649], [2.777, 8.634, 12.93], [9.526, 4.787, 16.973], [9.171, 7.987, 17.744], [1.88, 3.043, 17.833], [1.418, 2.347, 11.708], [6.238, 3.746, 16.359], [5.11, 3.072, 19.342], [6.485, 5.13, 16.338], [10.106, 8.158, 16.504], [2.097, -0.198, 13.679], [8.782, 0.33, 17.574], [1.02, 4.813, 14.636], [0.759, 5.958, 18.586], [5.969, 4.763, 13.24], [6.2, 3.51, 13.679]]}, "run_times": ["melt and quench of 2 cells with the learned potential PET-MAD, 64 runs (165 atoms): 2,003 to 8,393 s each on 4 vCPUs (AMD EPYC, Intel Xeon).", "r²SCAN relaxation, 128 runs (165 atoms): 113 to 844 s each on 16 vCPUs (AMD EPYC, Intel Xeon).", "HSE06 single point, 4 runs (165 atoms): 447 to 680 s each on 16 vCPUs (AMD EPYC, Intel Xeon)."]}